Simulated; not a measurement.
{"title": "Electromigration: the electrons' wind on dissolved Ge as it jumps into a vacancy of W", "method": "Plane-wave PAW DFT, at 570 eV with a Fermi–Dirac smearing of 0.1 eV and no spin–orbit coupling, in a cell of 64 sites at the cold lattice. r²SCAN relaxed this named jump's ends, from shaken starts, and its path, by a nudged elastic band of five images, and searched its start and top for lower electronic states. Other routes through the crystal weren't searched here. On a spline through that band, and with no further relaxation, 7 images (half of them by symmetry) gave self-consistent Hamiltonians on 5×5×5 k-points, which the program projected on s, p and d orbitals on 2×2×2. The highest energy is that of a parabola through the top three. The wind is from our own script, and not from that program. It sets each Hamiltonian into the infinite crystal, solves for the scattered waves at the Fermi level (broadened by 0.06 eV) to all orders, fills them as a current would with one relaxation time for all, and sums their work on the atom and its yielding neighbours. Between images it interpolates the Hamiltonians by a cubic, and takes more points of that wherever the force peaks. PBEsol, RPBE and LAK take the same path, scaled to each one's own volume of the crystal, and start from the same spin state. This is a jump in the bulk, whereas atoms in a thin line mostly move along its boundaries and faces. LAK's energies aren't given.", "our tests": "From cells of 64 sites to ones of 108 or 125, r²SCAN's K changed by 1 to 11% for the own atoms of Al, Cu and Mo, by 9 µΩ·cm (over half of a value near zero) for Rh's, and by 40% for Ni in NiAl. From about 100 sites to twice as many, it changed by 7% for that jump and by 4% for one of Al in CuAl2. Twice as many images changed it by 2% or less for Mn in Cu and Nb in Al3Nb, by 3 and 12 µΩ·cm (17% and nearly all, of values near zero) for Ir in IrAl and Rh in RhSi, and by 6 to 48% for Co in Cu, Rh, Ir, W and Co2Si, whose electronic state seems to switch on the way. A band of 11 images changed it by at most 5% in five crooked jumps, and twice the broadening raised Mo's by 11%. On unrelaxed jumps in PBEsol, a rough second route through the program's own linear response gave the force at the top within about 15% in Cu and Al and 35% in Mo. The single relaxation time is untested, and matters most where electrons and holes nearly cancel.", "lab check": "This method missed its lab check. Against 14 firmly measured effective charges times resistivities, nearly all in noble or simple metals, the main method had the wrong sign in 1 (sodium, whose cold cell distorted), and erred by a factor of 1.7 on average, with a wrong sign counted as tenfold. Against 14 less certain ones it had the wrong sign in 4, and the factor was 3.3. In transition metals its sign was wrong in 3 of 4. Most measurements include the direct force, and laboratories differ severalfold. We found none for Ru, Mo, Rh, Ir, W or a compound.", "host": {"formula": "W", "structure": "bcc", "space group": "Im-3m (229)", "a, b and c in r²SCAN, Å": [3.169, 3.169, 3.169]}, "jump": {"sites": "from the W site to another", "length, Å": 2.74, "in units of a, b and c": [0.5, 0.5, 0.5]}, "result": {"about": "K is the current's work over the whole jump, divided by the jump's length, the charge e and the current density. It's negative where the atom is pushed along the electrons' flow, towards the anode, and K over the metal's resistivity is the wind's part of this jump's effective charge Z*. The field's direct force isn't in it. An element's measured Z* combines all the jumps that carry it through the crystal, and a solute's also has the flow of vacancies around it.", "the wind's coefficient K, in µΩ·cm, for a current along the jump": {"r²SCAN": 44, "PBEsol": 43, "RPBE": 43, "LAK": 32}, "K with the Fermi level 0.05 eV lower and higher, in r²SCAN": [42, 44], "direction": "As calculated, with the current along the jump, the wind pushes it against the electrons' flow in each method, and their range is 30% of their mean. K's real sign may be the opposite, since this method often had the wrong sign against the few, uncertain measurements in transition metals.", "the size of its mean force at 10 MA/cm², in r²SCAN, eV/µm": 0.044, "the highest energy over the start, with no current, eV": {"r²SCAN": 0.19, "PBEsol": 0.15, "RPBE": 0.1}, "rates": {"about": "The common logarithm of (kT/h) exp(−E/kT), per second, for this jump once the vacancy is there, with the highest energy as E. The prefactor is assumed, so it may be a power of ten or two off. In our tests, larger cells changed such barriers by up to 7%, or by up to about 2.5 powers of ten at 105 °C.", "105 °C": {"r²SCAN": 10.4, "PBEsol": 10.9, "RPBE": 11.6}, "400 °C": {"r²SCAN": 11.7, "PBEsol": 12.0, "RPBE": 12.4}}}, "along the path, in r²SCAN": {"the atom's progress along the jump at each image, Å": [0.27, 0.64, 1.0, 1.37, 1.74, 2.11, 2.47], "energy at each image, eV": [0.0, 0.07, 0.16, 0.19, 0.16, 0.07, 0.0], "K in each stretch between images, µΩ·cm": [82, 35, 46, 46, 35, 82], "its nearest atoms in r²SCAN, Å": {"at the start": ["3 W at 2.70", "3 W at 2.84", "1 W at 2.98", "2 W at 2.99", "1 W at 3.01"], "at the top": ["6 W at 2.64"]}, "the whole defect's resistivity, µΩ·cm per at.%": {"by our script, with Ziman's formula, along the jump": {"at the start": 17.7, "at the middle image": 17.0}}}, "series": ["The electrons' wind on dissolved Ge in conductors for wiring", "The electrons' wind on atoms that jump 2.74 Å into a vacancy of W"], "structures, in r²SCAN": {"crystal": {"primitive vectors, Å": [[-1.5845, 1.5845, 1.5845], [1.5845, -1.5845, 1.5845], [1.5845, 1.5845, -1.5845]], "atoms, Å": ["W 0 0 0"], "supercell, in primitive vectors": [[4, 0, 0], [0, 4, 0], [0, 0, 4]]}, "the jump's two sites, Å": [[0.0, 0.0, 0.0], [1.5845, 1.5845, 1.5845]], "the atom and its nearest at the start, from its first site": ["Ge 0.157 0.156 0.156", "W 1.607 1.608 -1.596", "W -1.595 1.607 1.606", "W 1.61 -1.596 1.609", "W 1.586 -1.577 -1.576", "W -1.576 -1.576 1.587", "W -1.579 1.586 -1.578", "W 3.134 0.016 0.017", "W 0.018 0.016 3.134", "W 0.014 3.135 0.014", "W -1.583 -1.583 -1.582", "W -0.004 -3.152 -0.003", "W -0.005 -0.004 -3.151", "W -3.152 -0.004 -0.005", "W 3.15 3.15 0.014", "W 0.014 3.15 3.15", "W 3.152 0.014 3.152"], "the atom and its nearest at the top, from its first site": ["Ge 0.792 0.792 0.792", "W 3.172 -0.018 -0.016", "W -1.588 1.602 1.6", "W 1.601 1.602 -1.589", "W -0.017 -0.018 3.174", "W 1.605 -1.589 1.603", "W -0.02 3.173 -0.019", "W -1.57 -1.57 1.57", "W 3.154 3.154 0.015", "W 0.014 3.155 3.155", "W 1.57 -1.571 -1.57", "W -1.573 1.571 -1.572", "W 3.157 0.014 3.157", "W 1.589 4.732 1.588", "W -0.005 -3.147 -0.004", "W -3.148 -0.004 -0.005", "W 4.732 1.588 1.589", "W 1.589 1.588 4.732", "W -0.005 -0.004 -3.148", "W 3.163 3.162 3.162", "W -1.578 -1.578 -1.578"]}, "run_times": ["r²SCAN relaxation of the perfect crystal (1 atoms): 5 s on 8 vCPUs (AMD EPYC).", "r²SCAN relaxations and nudged elastic band in the DFT code (63 atoms): 2,816 s on 16 vCPUs (AMD EPYC).", "r²SCAN single points along a jump, with their models in local orbitals, in the DFT code (63 atoms): 1,544 s on 16 vCPUs (Intel Xeon Platinum 8488C).", "PBEsol stresses of the perfect crystal, for its volume, in the DFT code (1 atoms): 7 s on 8 vCPUs (AMD EPYC).", "PBEsol single points along a jump, with their models in local orbitals, in the DFT code (63 atoms): 484 s on 16 vCPUs (AMD EPYC).", "RPBE stresses of the perfect crystal, for its volume, in the DFT code (1 atoms): 7 s on 8 vCPUs (AMD EPYC).", "RPBE single points along a jump, with their models in local orbitals, in the DFT code (63 atoms): 1,198 s on 16 vCPUs (Intel Xeon).", "LAK stresses of the perfect crystal, for its volume, in the DFT code (1 atoms): 7 s on 8 vCPUs (AMD EPYC).", "LAK single points along a jump, with their models in local orbitals, in the DFT code (63 atoms): 588 s on 16 vCPUs (AMD EPYC).", "r²SCAN residual resistivity in the DFT code (63 atoms): 148 s on 16 vCPUs (Intel Xeon)."]}